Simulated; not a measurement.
{"formula": "NiIn2TiO6", "space_group": "R3", "property": "band gap", "method": {"name": "HSE06, without phonons or spin–orbit coupling", "program": "dft", "known_error": "In our tests on 44 magnetic insulators of 3d metals, HSE06 missed the measured gap, mostly an edge of absorption, by 0.7 eV on average, and was usually too wide."}, "notes": ["Whether the gap is direct is judged in the zone of the magnetic cell, which is twice as large as the crystal's primitive cell and folds its bands.", "Excitations within a partly filled d shell can absorb light far below this gap.", "HSE06 with spin–orbit coupling isn't set up here for magnets.", "Spin–orbit coupling, which is left out, may change this gap.", "The remaining notes are on the crystal's structure and ground state.", "r²SCAN+U can choose the wrong magnetic order, or give one to a crystal that really has none."], "values": {"band_gap_eV": 3.86, "gap_type": "indirect", "least_direct_gap_eV": 3.91, "band_gap_with_spin_orbit_eV": null, "sizes_of_the_largest_moments_within_atomic_spheres_μB": {"Ni": 1.71}}, "structure": {"cell": {"a": 5.286, "c": 14.035}, "sites": [["Ni", "3a", 0, 0, 0], ["In", "3a", 0, 0, 0.2158], ["In", "3a", 0, 0, 0.7115], ["Ti", "3a", 0, 0, 0.4989], ["O", "9b", 0.0052, 0.3776, 0.7682], ["O", "9b", 0.0259, 0.722, 0.5975]], "relaxed_in": "r²SCAN+U (U = 2.4 eV on Ni and 1.4 eV on Ti)", "starting_structure": "a calculated one from the Alexandria database"}, "ground_state": {"method": "r²SCAN+U", "program": "dft", "energy_above_hull_meV_per_atom": 48, "band_gap_eV": 2.91, "magnetic_order": "antiferromagnetic"}, "run_times": {"this_property": ["HSE06 single point with band energies (20 atoms, 32 k-points, bands at 1 k-point, spin-polarised): 68 s on 16 vCPUs (AMD EPYC)."]}}